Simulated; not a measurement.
{"formula": "YbAgSb", "space_group": "Pnma", "property": "Mössbauer parameters", "of": {"nucleus": "121Sb"}, "method": {"name": "r²SCAN", "program": "dft", "known_error": "In our tests its isomer shifts missed 16 measured ones by 0.5 mm/s on average, and its quadrupole couplings missed 83 measured ones of various elements, three of them Sb's, by 10% in the median."}, "notes": ["The parameters are for atoms at rest. Velocities are for the γ ray of 37.13 keV. The coupling is eQVzz, for the ground level's tabulated quadrupole moment Q of −543 mb (Stone, IAEA, INDC(NDS)-0833, 2021).", "The isomer shift is against InSb, from the density at the nucleus by a straight line that is fitted to the measured shifts of 16 sites. In our tests that line put InSb itself at +0.47 mm/s, and not at zero. How well it ranks similar crystals hasn't been tested.", "Spin–orbit coupling is left out, which can move the gradients at and beside Yb and Sb. In our tests it moved some heavy elements' by next to nothing, and Bi's in Bi₂Se₃ by over half.", "The remaining notes are on the crystal's structure and ground state.", "r²SCAN binds trivalent Yb too weakly, by about 0.6 eV for each Yb atom beyond its usual error, and divalent YbCl₂ by 0.4, in our tests against measurement."], "caution": "The crystal's structure or ground state is in some doubt; see the notes after the results.", "values": {"sites": {"Sb": {"isomer_shift_mm_per_s": 1.56, "quadrupole_coupling_mm_per_s": -7.38, "Vzz_1e21_V_per_m2": 16.8, "asymmetry": 0.56, "Vzz_axis": "at 19° to its shortest bond (to Ag)"}}}, "structure": {"cell": {"a": 7.574, "b": 4.526, "c": 8.511}, "sites": [["Yb", "4c", 0.0266, 0.25, 0.1969], ["Ag", "4c", 0.1399, 0.25, 0.566], ["Sb", "4c", 0.2511, 0.25, 0.8867]], "relaxed_in": "r²SCAN", "starting_structure": "a measured one from the Crystallography Open Database"}, "ground_state": {"method": "r²SCAN", "program": "dft", "energy_above_hull_meV_per_atom": 0, "magnetic_order": "none"}, "notes_on_the_results": {"notes": ["By Löwdin's projections, Sb's valence shell holds 1.43 s and 3.94 p electrons, of which the p orbital along the axis of Vzz holds 1.23 electrons, and the two across it 1.35 each on average. These counts move charge from anions to cations, so they compare only between sites with like neighbours, and to about 0.03 electron. In our tests an imbalance of under 0.2 electron followed the gradient poorly. In a few test crystals an s electron was worth about −19 mm/s of shift, and a p electron +1.", "The remaining notes are on the crystal's structure and ground state.", "r²SCAN puts ytterbium's filled 4f states too high, which often closes a gap. In that functional the crystal's electrons nearly fill whole bands, so the real one may well be a semiconductor.", "Spin–orbit coupling takes the ground state's density of states at the Fermi level from 0.31 to 4.23 per eV per atom. So large a change may come from a sharp peak, and is then unreliable."]}, "run_times": {"this_property": ["r²SCAN single point with electric field gradients, 2 runs (12 atoms): 21 s (320 k-points) and 33 s (600 k-points) on 16 vCPUs (AMD EPYC).", "r²SCAN single point (12 atoms, 320 k-points): 28 s on 16 vCPUs (AMD EPYC).", "Together these used 22 vCPU-minutes."]}}